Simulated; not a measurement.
{"formula": "SiH2", "space_group": "P2_1/m", "property": "lattice thermal conductivity", "of": {"temperature_K": 300}, "method": {"name": "the phonons' Boltzmann equation with three-phonon, four-phonon and isotope scattering, and wave-like tunnelling between branches, on forces from r²SCAN+rVV10", "program": "The DFT code, phono3py 4.13 and FourPhonon 1.3, with our own scripts for the force constants", "known_error": "In our tests near 300 K, some in PBEsol, crystals that were too anharmonic for this method or had imaginary modes came out at 0.3 to 4 times the measured value."}, "notes": ["An element's sites are numbered in the order in which the structure lists them.", "Wavevectors q are in the reciprocal axes of the conventional cell.", "The remaining notes are on the crystal's structure and ground state.", "In a crystal of molecules, the gap in r²SCAN+rVV10 was typically 35 to 45% narrower than by G₀W₀ in our tests."], "caution": "Some of these results are doubtful; see the notes after them.", "values": {"conductivity_W_per_m_K": null}, "structure": {"cell": {"a": 4.654, "b": 12.96, "c": 6.692, "beta": 97.44}, "sites": [["Si", "2e", 0.0597, 0.25, 0.4308], ["Si", "4f", 0.1869, 0.6032, 0.7085], ["Si", "4f", 0.4555, 0.6591, 1.0117], ["H", "2e", 0.1004, 0.25, 0.6554], ["H", "2e", 0.3562, 0.25, 0.3669], ["H", "4f", -0.0191, 0.5185, 0.7385], ["H", "4f", 0.2395, 0.1221, 0.9792], ["H", "4f", 0.3383, 0.6179, 0.1926], ["H", "4f", 0.391, 0.5654, 0.5712]], "relaxed_in": "r²SCAN+rVV10", "starting_structure": "a calculated one from the Materials Project"}, "ground_state": {"method": "r²SCAN+rVV10", "program": "dft", "energy_above_hull_meV_per_atom": 51, "magnetic_order": "none"}, "notes_on_the_results": {"notes": ["The conductivity isn't settled, since the calculation gives its phonons a mean width of 48.2% of their frequencies, counting none as over 100%, which is too wide for the method, whose limit is 8%. That width may be the method's error, since the crystal has stiff bonds, with phonons up to 2220 cm⁻¹, and where such bonds swing, as in a molecular ion, this method can overstate four-phonon scattering. Without four-phonon scattering, whose calculated rates are unsure once they are so high, the mean width would be 5.6%. The fitted force constants give no imaginary phonon.", "Much of the heat would pass by tunnelling between modes, which this method overestimates in a crystal of weakly bound layers, chains or molecules. The solution itself came to 1.74 W/(m K), as a mean over directions. That and the figures below may be far off, and count as no values. In our tests, crystals that were too anharmonic mostly came out at 0.4 to 0.9 times their measured conductivities, but CuI at 4 times. The force constants were fitted to the forces in 70 randomly displaced supercells, with Born charges found by perturbation theory with r²SCAN.", "By direction, the solution came to 2.40 W/(m K) along a, 1.11 along b and 1.91 along c, and its principal values are 1.11, 1.27 and 2.85. The lowest lies along b. The lowest isn't settled, since much of it is tunnelling between modes, which this method overestimates across weakly bound layers or chains. The middle principal value, 1.27, may be too high, since 96% of it is tunnelling between modes, which this method overestimates across weakly bound chains or molecules.", "The heat capacity is 1.59 MJ/(m³ K). In displacements as large as classical thermal motion's, the cubic forces are 18% of the harmonic ones. The strongest bonds set that figure, which says little of a loosely held atom. Over all the modes, most of which carry little heat, the phonons' widths are on average 48.2% of their frequencies, and would be 5.6% without four-phonon scattering. Four-phonon collisions make 69% of the scattering of those that carry the heat.", "Half of the heat is carried by phonons below 43 cm⁻¹, and nine tenths below 192, in a spectrum that reaches 2220 and whose widest gap runs from 926 to 2141. Half is carried by free paths of over 0.55 nm, in modes that hold 1.4% of the heat capacity. Half is carried by phonons that are faster than 1.7 km/s, and half by those that live longer than 0.39 ps. These medians follow whichever modes still carry the heat, so more scattering can raise them.", "By frequency, in steps of 50 cm⁻¹ from zero, the shares of the heat are 59, 27, 3, 2, 2, 0, 0 and 1%, with 5% above 400. By branch, counted from the lowest at each wavevector, the first 6 carry 23, 25, 8, 7, 4 and 5%, and the other 84 together 27%.", "These are the 8 modes with the largest shares of the heat on this mesh of 189 wavevectors, each with its number of equivalent wavevectors, its frequency, speed and lifetime, and their joint share: branch 1 at q = (0, 0, 1/7), ×2, 14 cm⁻¹, 2.1 km/s, 2.6 ps, 3.9%; branch 3 at q = (0, 1/3, 0), ×2, 29 cm⁻¹, 2.2 km/s, 1.6 ps, 3.7%; branch 1 at q = (1/9, 1/3, 0), ×4, 23 cm⁻¹, 1.8 km/s, 1.5 ps, 3.7%; branch 2 at q = (0, 1/3, 1/7), ×4, 24 cm⁻¹, 2.0 km/s, 1.2 ps, 3.4%; branch 2 at q = (1/9, 1/3, 1/7), ×4, 29 cm⁻¹, 1.8 km/s, 1.6 ps, 2.9%; branch 1 at q = (0, 1/3, 0), ×2, 18 cm⁻¹, 2.0 km/s, 1.4 ps, 2.8%; branch 2 at q = (1/9, 1/3, −1/7), ×4, 29 cm⁻¹, 2.0 km/s, 1.1 ps, 2.8%; branch 2 at q = (1/9, 0, 0), ×2, 18 cm⁻¹, 2.5 km/s, 0.99 ps, 2.5%. The modes nearest Γ also stand for the longer waves that the mesh misses, so their shares, and those of the lowest frequencies, depend on the mesh. The four-phonon rates are sampled at random, so the lifetime and share of a mode that is scattered mostly that way can be far off.", "It would be 15% higher without four-phonon scattering, the same with one isotope of each element, and the same by relaxation times. Tunnelling between modes gives 97% of it, or 1.7 W/(m K), which is left out of the shares of the heat above. In grains of 100 nm, whose walls scatter every phonon, it is 1.74 W/(m K), or 100% as much. That includes 1.7 W/(m K) of tunnelling, which was calculated again with the walls' scattering added to the modes' widths. Of the heat in those grains, tunnelling aside, half is carried below 44 cm⁻¹ and nine tenths below 192, and the lowest three branches carry 56%. Tunnelling isn't calculated again for the mean values without four-phonon scattering and with one isotope of each element, but is held at 1.7 W/(m K).", "By the fitted force constants, the lowest optical mode at Γ is 34 cm⁻¹, with 79% of its kinetic energy on Si (55% on Si3 and 21% on Si2) and 21% on H (10% on H5); and the lowest mode of the waves that double the cell, at q = (0, 1/2, 0), is 26 cm⁻¹, with 93% of its kinetic energy on Si (38% on Si2 and 37% on Si3). Under 40 cm⁻¹ the fit can be off by tens of cm⁻¹, and can hide a weak instability. A mode can be low because its atoms are heavy, so these shares needn't show which atom is held most loosely.", "At 300 K its phonons are strongly damped. Heat then also shifts their frequencies, which is left out, and can change the value by a third or more. The widths and the four-phonon share may be too high, and the conductivity too low, since the crystal has stiff bonds, with phonons up to 2220 cm⁻¹, and where such bonds swing, as in a molecular ion, this method can overstate four-phonon scattering. Hydrogen's zero-point motion is large, and its effect on the force constants is left out. In our test, r²SCAN gave LiH 1.5 times its measured conductivity, and NaH 3 times a pressed pellet's.", "In its harmonic spectrum, by frozen waves, a mode at Γ or on the zone's boundary is too soft, beside the calculation's noise, to be sure of its frequency or that it's real."]}, "run_times": {"this_property": ["Drawing of randomly displaced supercells: 3 s on 4 vCPUs (AMD EPYC).", "r²SCAN+rVV10 single point, 74 runs: from 4 s (90 atoms, 8 k-points) to 43 s (150 atoms, 2×2×2 k-mesh) on 16 vCPUs, summing to 21 min.", "r²SCAN DFPT permittivity and Born charges with their ground state (30 atoms, 24 k-points, further k-points of its own for the field's response): 14 s on 16 vCPUs (AMD EPYC).", "phono3py and FourPhonon, phonon Boltzmann transport with three-phonon scattering and randomly sampled four-phonon processes, after a fit of force constants to given forces (30 atoms, 189 three-phonon q-points): 9.7 min on 16 vCPUs (AMD EPYC).", "Together these used 8.3 vCPU-hours."]}}